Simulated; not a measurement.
{"series": "A free film of polar orthorhombic (Pca2₁) HfO2 with (001) faces, 6 layers of cations thick, at its crystal's own lattice, with n × (O replaced by 2 F) on each face of the cell", "what_changes": "the number n", "about": "These values are gathered from the members' own records, and the series may have further members that aren't given here. A pair of members is compared in the methods that have both. The methods disagree on it if two put it in opposite orders, each by more than any stated margin, and it's otherwise too close to tell if one is within that margin. Signs are counted likewise. A percentage is null where the mean size is within the margin. Agreement between methods doesn't show that they're right.", "quantities": [{"quantity": "the film's energy over the compound's usual crystal, against free HF and H2O at 0 K, in meV per cation", "methods_and_checks": ["Single points, in VASP unless another code is named, on r²SCAN+rVV10 structures that the learned potential PET-MAD searched, at 0 K with static nuclei. One-shot HSE06 is HSE06's energy and levels on r²SCAN+rVV10's orbitals, without self-consistency. It hasn't been checked against measurements. A search with twice the effort, from another seed, found a lower form, by over 0.02 J/m², in 3 of 34 films with an ending or moved ions that keep their phase. The largest gain was 0.09 J/m², or 8% of their mean surface energy. The records give the forms so found, but a film with no such start may have missed as much."], "members": [{"member": "n = 1", "note": "It has left its phase, as it was cut, and its middle fits the monoclinic (P2₁/c) crystal.", "r²SCAN+rVV10": 58.9, "r²SCAN": 6.4, "PBEsol": 24.8, "LDA": 33.9, "one-shot HSE06": 6.6, "HSE06": 6.1}, {"member": "n = 2", "note": "It has left its phase, as it was cut, and its middle fits the monoclinic (P2₁/c) crystal.", "r²SCAN+rVV10": -345.5, "r²SCAN": -380.4, "PBEsol": -317.0, "LDA": -385.4, "one-shot HSE06": -345.6, "HSE06": -346.9}], "agreement": {"margin": 3.0, "all methods": {"on_each_member's_sign": {"agree": 2, "disagree": 0}, "on_each_pair's_order": {"agree": 1, "disagree": 0}}, "r²SCAN against r²SCAN+rVV10": {"on_each_member's_sign": {"agree": 2, "disagree": 0}, "on_each_pair's_order": {"agree": 1, "disagree": 0}, "mean_difference": -43.7, "mean_absolute_difference_as_percent_of_the_mean_size": 21.6, "mean_absolute_difference_in_changes_between_members_as_percent_of_their_mean_size": 4.4}, "PBEsol against r²SCAN+rVV10": {"on_each_member's_sign": {"agree": 2, "disagree": 0}, "on_each_pair's_order": {"agree": 1, "disagree": 0}, "mean_difference": -2.8, "mean_absolute_difference_as_percent_of_the_mean_size": 15.5, "mean_absolute_difference_in_changes_between_members_as_percent_of_their_mean_size": 15.5}, "LDA against r²SCAN+rVV10": {"on_each_member's_sign": {"agree": 2, "disagree": 0}, "on_each_pair's_order": {"agree": 1, "disagree": 0}, "mean_difference": -32.4, "mean_absolute_difference_as_percent_of_the_mean_size": 16.0, "mean_absolute_difference_in_changes_between_members_as_percent_of_their_mean_size": 3.7}, "one-shot HSE06 against r²SCAN+rVV10": {"on_each_member's_sign": {"agree": 2, "disagree": 0}, "on_each_pair's_order": {"agree": 1, "disagree": 0}, "mean_difference": -26.2, "mean_absolute_difference_as_percent_of_the_mean_size": 13.0, "mean_absolute_difference_in_changes_between_members_as_percent_of_their_mean_size": 12.9}, "HSE06 against r²SCAN+rVV10": {"on_each_member's_sign": {"agree": 2, "disagree": 0}, "on_each_pair's_order": {"agree": 1, "disagree": 0}, "mean_difference": -27.1, "mean_absolute_difference_as_percent_of_the_mean_size": 13.4, "mean_absolute_difference_in_changes_between_members_as_percent_of_their_mean_size": 12.7}}}, {"quantity": "the film's gap, in eV", "methods_and_checks": ["Single points, in VASP unless another code is named, on r²SCAN+rVV10 structures that the learned potential PET-MAD searched, at 0 K with static nuclei. One-shot HSE06 is HSE06's energy and levels on r²SCAN+rVV10's orbitals, without self-consistency. The crystals' ionisation energies in HSE06, one-shot or self-consistent, against 9 from photoemission on oxides and GaN: 7% off on average (our mark is 10%), and 3 are too large in size; the changes between them are 71% off (mark 50%), and 24 of 27 go the right way. This missed our marks. A search with twice the effort, from another seed, found a lower form, by over 0.02 J/m², in 3 of 34 films with an ending or moved ions that keep their phase. The largest gain was 0.09 J/m², or 8% of their mean surface energy. The records give the forms so found, but a film with no such start may have missed as much. One-shot gaps are wider than self-consistent ones by 10% in TiO2, 32% in CeO2, and within 5% of them in our other compounds that had both."], "members": [{"member": "n = 1", "note": "It has left its phase, as it was cut, and its middle fits the monoclinic (P2₁/c) crystal.", "r²SCAN+rVV10": 4.54, "one-shot HSE06": 5.77, "HSE06": 5.65}, {"member": "n = 2", "note": "It has left its phase, as it was cut, and its middle fits the monoclinic (P2₁/c) crystal.", "r²SCAN+rVV10": 4.7, "one-shot HSE06": 5.91, "HSE06": 5.82}], "agreement": {"margin": 0.05, "all methods": {"on_each_member's_sign": {"agree": 2, "disagree": 0}, "on_each_pair's_order": {"agree": 1, "disagree": 0}}, "one-shot HSE06 against r²SCAN+rVV10": {"on_each_member's_sign": {"agree": 2, "disagree": 0}, "on_each_pair's_order": {"agree": 1, "disagree": 0}, "mean_difference": 1.22, "mean_absolute_difference_as_percent_of_the_mean_size": 26.4, "mean_absolute_difference_in_changes_between_members_as_percent_of_their_mean_size": 12.5}, "HSE06 against r²SCAN+rVV10": {"on_each_member's_sign": {"agree": 2, "disagree": 0}, "on_each_pair's_order": {"agree": 1, "disagree": 0}, "mean_difference": 1.12, "mean_absolute_difference_as_percent_of_the_mean_size": 24.1, "mean_absolute_difference_in_changes_between_members_as_percent_of_their_mean_size": 6.2}}}, {"quantity": "the vacuum's level beside the polarisation's negative face, over that beside its positive one, in eV", "methods_and_checks": ["Single points, in VASP unless another code is named, on r²SCAN+rVV10 structures that the learned potential PET-MAD searched, at 0 K with static nuclei. One-shot HSE06 is HSE06's energy and levels on r²SCAN+rVV10's orbitals, without self-consistency. It hasn't been checked against measurements. A search with twice the effort, from another seed, found a lower form, by over 0.02 J/m², in 3 of 34 films with an ending or moved ions that keep their phase. The largest gain was 0.09 J/m², or 8% of their mean surface energy. The records give the forms so found, but a film with no such start may have missed as much."], "members": [{"member": "n = 1", "note": "It has left its phase, as it was cut, and its middle fits the monoclinic (P2₁/c) crystal.", "r²SCAN+rVV10": 0.49, "r²SCAN": 0.49, "PBEsol": 0.46, "LDA": 0.45}, {"member": "n = 2", "note": "It has left its phase, as it was cut, and its middle fits the monoclinic (P2₁/c) crystal.", "r²SCAN+rVV10": 0.0, "r²SCAN": 0.0, "PBEsol": 0.0, "LDA": 0.0}], "agreement": {"margin": 0.05, "all methods": {"on_each_member's_sign": {"agree": 1, "disagree": 0, "too_close_to_tell": 1}, "on_each_pair's_order": {"agree": 1, "disagree": 0}}, "r²SCAN against r²SCAN+rVV10": {"on_each_member's_sign": {"agree": 1, "disagree": 0, "too_close_to_tell": 1}, "on_each_pair's_order": {"agree": 1, "disagree": 0}, "mean_difference": 0.0, "mean_absolute_difference_as_percent_of_the_mean_size": 0.0, "mean_absolute_difference_in_changes_between_members_as_percent_of_their_mean_size": 0.0}, "PBEsol against r²SCAN+rVV10": {"on_each_member's_sign": {"agree": 1, "disagree": 0, "too_close_to_tell": 1}, "on_each_pair's_order": {"agree": 1, "disagree": 0}, "mean_difference": -0.015, "mean_absolute_difference_as_percent_of_the_mean_size": 6.1, "mean_absolute_difference_in_changes_between_members_as_percent_of_their_mean_size": 6.1}, "LDA against r²SCAN+rVV10": {"on_each_member's_sign": {"agree": 1, "disagree": 0, "too_close_to_tell": 1}, "on_each_pair's_order": {"agree": 1, "disagree": 0}, "mean_difference": -0.02, "mean_absolute_difference_as_percent_of_the_mean_size": 8.2, "mean_absolute_difference_in_changes_between_members_as_percent_of_their_mean_size": 8.2}}}]}